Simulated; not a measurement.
{"formula": "CrTe3", "space_group": "P2_1/c", "property": "relaxed structure and formation energy", "method": {"name": "r²SCAN+rVV10", "program": "dft", "known_error": "On layered crystals in our tests, it missed measured formation enthalpies by 0.08 eV per atom and volumes by 1.9% on average. Its competing phases and elements may have used any of our builds. Put on one zero, their energies agreed within 0.13 meV per atom in nine of ten, but about one magnetic run in fifty ended in another state."}, "notes": ["The values with spin–orbit coupling rest on a further run, with no atom moved and the spins started along c. All the others leave it out.", "The hull is built from a list of measured and predicted phases of these elements, in the same method. Most of those were relaxed by a learned potential and then loosely by DFT, which in a few left the potential's cell as it was.", "In our tests the cohesive energies of 22 transition metals missed by 0.4 eV per atom on average, and a compound carries its elements' errors in proportion.", "A label such as Cr1 counts that element's sites, in the structure's order.", "The formation energy is relative to antiferromagnetic bcc Cr and trigonal Te.", "Our list of phases has no other structure of this formula, so none was compared.", "Its gap is called direct or indirect in the zone of the magnetic cell, which is twice as large as the crystal's primitive cell and folds its bands.", "Without a U, the gap in r²SCAN+rVV10 of a compound with moments on an open d shell can be several times too narrow.", "r²SCAN+rVV10 can choose the wrong magnetic order, or give one to a crystal that really has none."], "structure": {"cell": {"a": 7.976, "b": 11.46, "c": 11.642, "beta": 118.61}, "sites": [["Cr", "4e", 0.0027, 0.0001, 0.1739], ["Cr", "4e", 0.0181, 0.216, 0.506], ["Te", "4e", 0.2077, 0.6164, 0.2344], ["Te", "4e", 0.2119, 0.617, 0.9042], ["Te", "4e", 0.2169, 0.5938, 0.5701], ["Te", "4e", 0.2589, 0.174, 0.9323], ["Te", "4e", 0.2591, 0.1777, 0.2393], ["Te", "4e", 0.3037, 0.0524, 0.6004]], "relaxed_in": "r²SCAN+rVV10", "before_relaxation": {"source": "a calculated one from the Materials Project", "space_group": "P2_1/c", "cell": {"a": 8.207, "b": 11.558, "c": 11.688, "beta": 117.86}, "sites": [["Cr", "4e", 0.0018, 0.0002, 0.174], ["Cr", "4e", 0.0185, 0.2158, 0.5061], ["Te", "4e", 0.2023, 0.6162, 0.2316], ["Te", "4e", 0.2044, 0.616, 0.9023], ["Te", "4e", 0.2079, 0.5939, 0.5674], ["Te", "4e", 0.2497, 0.1747, 0.9289], ["Te", "4e", 0.2504, 0.1772, 0.2365], ["Te", "4e", 0.2953, 0.0516, 0.5976]]}}, "values": {"formation_energy_eV_per_atom": -0.285, "energy_above_hull_meV_per_atom": 2, "cohesive_energy_eV_per_atom": 3.1, "band_gap_eV": 0.46, "gap_is_direct": false, "least_direct_gap_eV": 0.5, "density_g_per_cm3": 6.18, "volume_Å3_per_atom": 29.19, "magnetic_order": "antiferromagnetic", "kind_of_order_is_decided_in_this_method": true, "net_moment_μB_per_formula_unit": 0.0, "formation_energy_with_spin_orbit_eV_per_atom": -0.281, "band_gap_with_spin_orbit_eV": 0.44, "dimensions_of_bonding": 2, "is_polar": false, "nearest_neighbours_Å": {"Cr–Te": 2.72}, "neighbours": {"Cr1 and Cr2": "6 Te at 2.72 to 2.75 Å [CrTe₆ octahedron, angles 81 to 98°]", "Te1, Te2, Te4 and Te5": "2 Cr at 2.72 to 2.75 Å and 1 Te at 2.81 to 2.82 Å", "Te3": "3 Cr (1 at 2.73 and 2 at 2.74 Å)", "Te6": "1 Cr at 2.74 Å and 2 Te at 2.81 Å"}, "shortest_distances_of_other_pairs_Å": {"Cr–Cr": 3.83}, "lowest_mixture_of_other_formulas": [{"formula": "Cr5Te8", "space_group": "C2/m", "share_of_atoms": 0.65, "formation_energy_eV_per_atom": -0.442, "structure_is_from": "the Materials Project"}, {"formula": "Te", "share_of_atoms": 0.35}], "energy_above_that_mixture_meV_per_atom": 2}, "measured": ["Measured on CrTe3 (P21/c): band gap 0.9 eV (monolayer, film, approximate, MBE-grown)."], "notes_on_the_results": {"notes": ["DFT reaches this structure both by itself and after a learned potential has taken the relaxation's first steps. No distortion of lower symmetry was looked for, except any that an order of spins or orbitals brings, so the crystal may be unstable against one.", "Through its 6 Te, Cr1 shares edges with 3 Cr, and corners with 2 Cr (Cr–Te–Cr 112°). Through its 6 Te, Cr2 shares edges with 2 Cr, and corners with 2 Cr (Cr–Te–Cr 112°).", "The strongest bonds, judged by their lengths, form layers, and the shortest contact between those is Te–Te at 3.94 Å.", "The relaxed crystal is itself among the listed phases, one from the Materials Project, and the Materials Project or the COD lists a sample in its space group."]}, "run_times": {"relaxation_and_ground_state": ["The learned potential PET-OMat, first guess at the structure, which DFT may not use (32 atoms): 14 s on 4 vCPUs (AMD EPYC).", "r²SCAN+rVV10 single point, 26 runs (spin-polarised): from 36 s (32 atoms, 12 k-points) to 3.5 min (32 atoms, 24 k-points, light settings) on 4 vCPUs, summing to 53 min.", "r²SCAN+rVV10 single point, 28 runs (spin-polarised): from 19 s to 89 s (both of those: 32 atoms, 24 k-points, light settings) on 16 vCPUs, summing to 18 min.", "r²SCAN+rVV10 single point, 4 runs (spin-polarised, light settings): from 3 s (64 atoms, 12 k-points) to 4 s (32 atoms, 24 k-points) on one H100 GPU, summing to 15 s.", "r²SCAN+rVV10 relaxation, 4 runs (spin-polarised): from 64 s (32 atoms, 40 k-points, 2 steps) to 2.0 min (32 atoms, 24 k-points, 9 steps) on 16 vCPUs, summing to 5.9 min.", "r²SCAN+rVV10 relaxation, 2 runs (32 atoms, spin-polarised): 5 s (12 k-points, 5 steps) and 5 s (48 k-points, 2 steps) on one H100 GPU.", "r²SCAN+rVV10 single point with band energies, 4 runs (64 atoms, spin-polarised): from 1.9 min (12 k-points, bands at 15 k-points) to 4.8 min (24 k-points, bands at 60 k-points) on 16 vCPUs (AMD EPYC), summing to 14 min.", "r²SCAN+rVV10+SOC single point with band energies (64 atoms, 12 k-points, bands at 15 k-points): 2.8 min on one H100 GPU.", "Together these used 14 vCPU-hours and 3.2 min of an H100."]}}